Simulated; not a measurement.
{"material": "Cu₃Au(111) on Ti-ended TiB₂(0001) (aluminium diboride structure)", "family": "metal films on borides", "design": {"metal": "Cu3Au(111)", "substrate": "TiB2(0001):Ti"}, "interface": "Cu₃Au(111) on Ti-ended TiB₂(0001) (aluminium diboride structure)", "metal_structure": "L1₂", "model": "A clean film on a clean face, at 0 K. It is strained to a common cell with at least six of its atoms to a layer, and never to a smaller one or a multiple of that, even where the two lattices match, so it usually meets the face at many different sites. The work of adhesion is the work to part them, or twice the metal's surface energy if that is less. The contact angle follows from it by the Young–Dupré equation.", "method": "r²SCAN+rVV10 with PAW at 450 eV, in the DFT code. The learned potential PET-MAD searched for the face's reconstruction and the film's placing, and DFT relaxed the lowest that it found, with the ceramic's lower half held and the film's outer layers rigid. There is no dipole correction. Each material's crystal and surface energy, and an insulator's band edges, were calculated once beforehand, and aren't among this design's timed runs.", "check_against_measurements": {"summary": "The work of adhesion was compared with published wetting, mostly read at second hand (Samsonov 1973, Passerone 2006 and 2007, and others). Nearly all is of liquid drops, whose works were divided by 0.78, the median ratio of the liquids' measured tensions to the calculated surface energies. On 18 pairs, changes were 1.21 J/m² off, against 1.36 for predicting none. All 18 were calculated to wet fully, though 13 were measured at over 90°, perhaps on oxidised faces. Each value is then twice the metal's surface energy, whatever the substrate. With one disputed pair, Cu on TiB₂, the method is no better than predicting no change. The height is unchecked. Those pairs are all on TiB₂, ZrB₂ and HfB₂, so the other borides are unchecked, as are films of Sb, Bi and compounds.", "properties": {"work of adhesion": {"bar": "missed, with an error in a change of 1.21 J/m² where at most 0.45 was allowed, and 55% of signs right where 80% were needed", "least_change_taken_as_resolved": "1.3 J/m²"}}}, "warnings": ["The film is perfectly ordered, and none of its elements is let gather at a face. Its contact angle is only formal."], "caution": "Some of these results are doubtful; see the notes after them.", "work_of_adhesion_J_per_m2": 3.26, "work_to_part_J_per_m2": 4.15, "work_to_part_before_sides_relax_J_per_m2": 4.53, "work_to_part_by_PET_MAD_J_per_m2": 3.88, "given_back_as_sides_relax_J_per_m2": {"film": 0.36, "ceramic": 0.02}, "contact_angle_degrees": 0, "metal_surface_energy_J_per_m2": 1.63, "ceramic_surface_energy_mean_of_both_faces_J_per_m2": 4.68, "first_layer_above_highest_ceramic_atom_angstrom": 2.1, "first_layer_to_nearest_ceramic_atom": {"Au–Ti": {"least_angstrom": 2.54, "mean_angstrom": 2.61, "film_atoms": 4, "film_atoms_near_the_least": 4, "near_means_within_angstrom": 0.35}, "Au–B": {"least_angstrom": 3.7, "mean_angstrom": 3.75, "film_atoms": 4, "film_atoms_near_the_least": 4, "near_means_within_angstrom": 0.35}, "Cu–Ti": {"least_angstrom": 2.47, "mean_angstrom": 2.6, "film_atoms": 12, "film_atoms_near_the_least": 12, "near_means_within_angstrom": 0.35}, "Cu–B": {"least_angstrom": 3.66, "mean_angstrom": 3.75, "film_atoms": 12, "film_atoms_near_the_least": 12, "near_means_within_angstrom": 0.35}}, "in_the_top_angstrom_of_a_cell_of_the_bare_face": "1 Ti", "area_angstrom2": 102.9, "film_principal_strains": [0.0369, 0.0369], "angle_as_laid_between_film_shortest_in_plane_bond_and_face_shortest_repeat_degrees": 13.9, "k_mesh": [3, 3, 1], "crystals": ["Cu₃Au is indexed in Pm-3m, with a = 3.716 Å, as DFT relaxed it. It started from the Crystallography Open Database's entry 9013496, which PET-MAD relaxed first."], "structure_relaxed_by_PET_MAD": {"cell_angstrom": [[-10.579, 2.618, 0.0], [-7.556, -7.853, 0.0], [0.0, 0.0, 27.527]], "elements": ["Ti", "Ti", "Ti", "Ti", "Ti", "Ti", "Ti", "Ti", "Ti", "Ti", "Ti", "Ti", "Ti", "B", "B", "B", "B", "B", "B", "B", "B", "B", "B", "B", "B", "B", "B", "B", "B", "B", "B", "B", "B", "B", "B", "B", "B", "B", "B", "Ti", "Ti", "Ti", "Ti", "Ti", "Ti", "Ti", "Ti", "Ti", "Ti", "Ti", "Ti", "Ti", "B", "B", "B", "B", "B", "B", "B", "B", "B", "B", "B", "B", "B", "B", "B", "B", "B", "B", "B", "B", "B", "B", "B", "B", "B", "B", "Ti", "Ti", "Ti", "Ti", "Ti", "Ti", "Ti", "Ti", "Ti", "Ti", "Ti", "Ti", "Ti", "B", "B", "B", "B", "B", "B", "B", "B", "B", "B", "B", "B", "B", "B", "B", "B", "B", "B", "B", "B", "B", "B", "B", "B", "B", "B", "Cu", "Cu", "Cu", "Cu", "Cu", "Cu", "Cu", "Cu", "Cu", "Cu", "Cu", "Cu", "Au", "Au", "Au", "Au", "Cu", "Cu", "Cu", "Cu", "Cu", "Cu", "Cu", "Cu", "Cu", "Cu", "Cu", "Cu", "Au", "Au", "Au", "Au", "Cu", "Cu", "Cu", "Cu", "Cu", "Cu", "Cu", "Cu", "Cu", "Cu", "Cu", "Cu", "Au", "Au", "Au", "Au", "Cu", "Cu", "Cu", "Cu", "Cu", "Cu", "Cu", "Cu", "Cu", "Cu", "Cu", "Cu", "Au", "Au", "Au", "Au"], "positions_angstrom": [[-15.146, -5.286, 13.408], [-13.63, -2.635, 13.426], [-12.142, 0.028, 13.413], [-12.118, -5.284, 13.518], [-10.631, -2.551, 13.48], [-9.059, 0.041, 13.415], [-8.969, -5.208, 13.47], [-7.566, -2.596, 13.468], [-6.052, -0.015, 13.428], [-6.025, -5.242, 13.443], [-4.503, -2.627, 13.422], [-2.981, -0.013, 13.455], [-10.55, 2.6, 13.42], [-7.555, 0.863, 11.853], [-13.6, -4.379, 11.888], [-12.102, -1.748, 11.876], [-4.519, 0.873, 11.892], [-10.579, -4.358, 11.933], [-9.082, -1.736, 11.89], [-9.056, -6.967, 11.889], [-7.549, -4.348, 11.88], [-6.044, -1.746, 11.873], [-16.621, -4.365, 11.859], [-4.539, -4.369, 11.861], [-3.024, -1.739, 11.853], [-10.586, 0.875, 11.861], [-13.595, -6.12, 11.878], [-12.094, -3.502, 11.902], [-10.594, -0.864, 11.873], [-10.566, -6.098, 11.913], [-9.075, -3.476, 11.902], [-7.561, -0.878, 11.872], [-7.543, -6.101, 11.867], [-6.043, -3.484, 11.885], [-4.53, -0.871, 11.882], [-15.112, -3.502, 11.867], [-13.61, -0.878, 11.861], [-1.51, -0.862, 11.859], [-9.071, 1.741, 11.836], [-15.107, -5.238, 10.26], [-13.6, -2.625, 10.266], [-12.093, 0.0, 10.26], [-12.083, -5.235, 10.279], [-10.583, -2.62, 10.277], [-9.071, -0.004, 10.26], [-9.069, -5.227, 10.278], [-7.561, -2.616, 10.269], [-6.04, -0.001, 10.266], [-6.045, -5.232, 10.262], [-4.536, -2.616, 10.262], [-3.02, 0.01, 10.268], [-0.002, 0.005, 10.259], [-7.556, 0.872, 8.652], [-13.601, -4.363, 8.652], [-12.09, -1.745, 8.652], [-4.534, 0.872, 8.652], [-10.579, -4.363, 8.652], [-9.068, -1.745, 8.652], [-9.068, -6.98, 8.652], [-7.556, -4.363, 8.652], [-6.045, -1.745, 8.652], [-16.624, -4.363, 8.652], [-4.534, -4.363, 8.652], [-3.022, -1.745, 8.652], [-10.579, 0.872, 8.652], [-13.601, -6.108, 8.652], [-12.09, -3.49, 8.652], [-10.579, -0.872, 8.652], [-10.579, -6.108, 8.652], [-9.068, -3.49, 8.652], [-7.556, -0.872, 8.652], [-7.556, -6.108, 8.652], [-6.045, -3.49, 8.652], [-4.534, -0.872, 8.652], [-15.113, -3.49, 8.652], [-13.601, -0.872, 8.652], [-1.511, -0.872, 8.652], [-9.068, 1.745, 8.652], [-15.113, -5.235, 6.996], [-13.601, -2.618, 6.996], [-12.09, 0.0, 6.996], [-12.09, -5.235, 6.996], [-10.579, -2.618, 6.996], [-9.068, -0.0, 6.996], [-9.068, -5.235, 6.996], [-7.556, -2.618, 6.996], [-6.045, 0.0, 6.996], [-6.045, -5.235, 6.996], [-4.534, -2.618, 6.996], [-3.022, 0.0, 6.996], [0.0, 0.0, 6.996], [-7.556, 0.872, 5.5], [-13.601, -4.363, 5.5], [-12.09, -1.745, 5.5], [-4.534, 0.872, 5.5], [-10.579, -4.363, 5.5], [-9.068, -1.745, 5.5], [-9.068, -6.98, 5.5], [-7.556, -4.363, 5.5], [-6.045, -1.745, 5.5], [-16.624, -4.363, 5.5], [-4.534, -4.363, 5.5], [-3.022, -1.745, 5.5], [-10.579, 0.872, 5.5], [-13.601, -6.108, 5.5], [-12.09, -3.49, 5.5], [-10.579, -0.873, 5.5], [-10.579, -6.108, 5.5], [-9.068, -3.49, 5.5], [-7.556, -0.873, 5.5], [-7.556, -6.108, 5.5], [-6.045, -3.49, 5.5], [-4.534, -0.873, 5.5], [-15.113, -3.49, 5.5], [-13.601, -0.873, 5.5], [-1.511, -0.873, 5.5], [-9.068, 1.745, 5.5], [-22.502, -4.978, 15.603], [-25.337, -9.234, 15.693], [-27.199, -3.446, 15.61], [-30.99, -6.841, 15.58], [-21.264, -7.164, 15.641], [-25.142, -11.613, 15.577], [-26.403, -6.184, 15.667], [-30.045, -9.019, 15.727], [-19.464, -5.51, 15.661], [-22.919, -9.402, 15.592], [-24.842, -4.088, 15.66], [-27.626, -8.508, 15.588], [-23.995, -6.987, 15.614], [-28.341, -11.017, 15.658], [-28.87, -5.447, 15.626], [-32.743, -9.256, 15.641], [-24.926, -5.672, 17.77], [-28.712, -9.61, 17.823], [-19.648, -7.084, 17.756], [-23.557, -10.908, 17.692], [-24.202, -8.337, 17.818], [-20.476, -4.461, 17.827], [-29.464, -7.054, 17.686], [-25.737, -2.971, 17.791], [-22.413, -6.344, 17.788], [-26.244, -10.37, 17.728], [-27.566, -5.05, 17.814], [-31.433, -8.915, 17.845], [-26.794, -7.662, 17.809], [-23.113, -3.647, 17.728], [-21.582, -8.934, 17.796], [-17.825, -5.088, 17.772], [-22.707, -7.88, 19.881], [-26.485, -11.806, 19.881], [-27.996, -6.571, 19.881], [-31.774, -10.497, 19.881], [-23.462, -5.262, 19.881], [-27.241, -9.188, 19.881], [-28.752, -3.953, 19.881], [-32.53, -7.879, 19.881], [-25.352, -7.225, 19.881], [-29.13, -11.151, 19.881], [-30.641, -5.916, 19.881], [-34.419, -9.843, 19.881], [-20.818, -5.916, 19.882], [-24.596, -9.843, 19.882], [-26.107, -4.607, 19.882], [-29.885, -8.534, 19.882], [-21.951, -4.826, 22.027], [-25.729, -8.752, 22.027], [-27.24, -3.517, 22.027], [-31.019, -7.443, 22.027], [-21.196, -7.443, 22.027], [-24.974, -11.37, 22.027], [-26.485, -6.134, 22.027], [-30.263, -10.061, 22.027], [-19.306, -5.48, 22.027], [-23.085, -9.406, 22.027], [-24.596, -4.171, 22.027], [-28.374, -8.098, 22.027], [-23.84, -6.789, 22.027], [-27.618, -10.715, 22.027], [-29.13, -5.48, 22.027], [-32.908, -9.406, 22.027]]}, "structure_relaxed_by_DFT": {"cell_angstrom": [[-10.579, 2.618, 0.0], [-7.556, -7.853, 0.0], [0.0, 0.0, 27.527]], "elements": ["Ti", "Ti", "Ti", "Ti", "Ti", "Ti", "Ti", "Ti", "Ti", "Ti", "Ti", "Ti", "Ti", "B", "B", "B", "B", "B", "B", "B", "B", "B", "B", "B", "B", "B", "B", "B", "B", "B", "B", "B", "B", "B", "B", "B", "B", "B", "B", "Ti", "Ti", "Ti", "Ti", "Ti", "Ti", "Ti", "Ti", "Ti", "Ti", "Ti", "Ti", "Ti", "B", "B", "B", "B", "B", "B", "B", "B", "B", "B", "B", "B", "B", "B", "B", "B", "B", "B", "B", "B", "B", "B", "B", "B", "B", "B", "Ti", "Ti", "Ti", "Ti", "Ti", "Ti", "Ti", "Ti", "Ti", "Ti", "Ti", "Ti", "Ti", "B", "B", "B", "B", "B", "B", "B", "B", "B", "B", "B", "B", "B", "B", "B", "B", "B", "B", "B", "B", "B", "B", "B", "B", "B", "B", "Cu", "Cu", "Cu", "Cu", "Cu", "Cu", "Cu", "Cu", "Cu", "Cu", "Cu", "Cu", "Au", "Au", "Au", "Au", "Cu", "Cu", "Cu", "Cu", "Cu", "Cu", "Cu", "Cu", "Cu", "Cu", "Cu", "Cu", "Au", "Au", "Au", "Au", "Cu", "Cu", "Cu", "Cu", "Cu", "Cu", "Cu", "Cu", "Cu", "Cu", "Cu", "Cu", "Au", "Au", "Au", "Au", "Cu", "Cu", "Cu", "Cu", "Cu", "Cu", "Cu", "Cu", "Cu", "Cu", "Cu", "Cu", "Au", "Au", "Au", "Au"], "positions_angstrom": [[-15.142, -5.283, 13.394], [-13.633, -2.63, 13.408], [-12.142, 0.019, 13.403], [-12.118, -5.29, 13.494], [-10.633, -2.564, 13.461], [-9.068, 0.032, 13.402], [-8.978, -5.205, 13.45], [-7.567, -2.604, 13.442], [-6.06, -0.019, 13.41], [-6.03, -5.241, 13.432], [-4.515, -2.626, 13.396], [-3.0, -0.026, 13.427], [-10.564, 2.598, 13.412], [-7.559, 0.862, 11.863], [-13.601, -4.377, 11.895], [-12.101, -1.75, 11.883], [-4.528, 0.87, 11.898], [-10.582, -4.364, 11.93], [-9.082, -1.744, 11.895], [-9.062, -6.972, 11.897], [-7.552, -4.355, 11.888], [-6.049, -1.748, 11.873], [-16.625, -4.367, 11.873], [-4.539, -4.37, 11.867], [-3.028, -1.744, 11.86], [-10.588, 0.872, 11.868], [-13.598, -6.118, 11.883], [-12.094, -3.502, 11.909], [-10.592, -0.87, 11.879], [-10.573, -6.104, 11.915], [-9.077, -3.483, 11.905], [-7.563, -0.88, 11.877], [-7.548, -6.104, 11.879], [-6.046, -3.489, 11.883], [-4.535, -0.873, 11.877], [-15.114, -3.5, 11.872], [-13.609, -0.878, 11.863], [-1.515, -0.868, 11.87], [-9.074, 1.74, 11.851], [-15.11, -5.237, 10.264], [-13.6, -2.625, 10.266], [-12.093, -0.002, 10.261], [-12.086, -5.236, 10.281], [-10.582, -2.623, 10.279], [-9.072, -0.006, 10.264], [-9.072, -5.232, 10.28], [-7.561, -2.62, 10.269], [-6.044, -0.002, 10.265], [-6.046, -5.235, 10.264], [-4.538, -2.618, 10.262], [-3.023, 0.007, 10.269], [-0.004, 0.002, 10.263], [-7.556, 0.872, 8.652], [-13.601, -4.363, 8.652], [-12.09, -1.745, 8.652], [-4.534, 0.872, 8.652], [-10.579, -4.363, 8.652], [-9.068, -1.745, 8.652], [-9.068, -6.98, 8.652], [-7.556, -4.363, 8.652], [-6.045, -1.745, 8.652], [-16.624, -4.363, 8.652], [-4.534, -4.363, 8.652], [-3.022, -1.745, 8.652], [-10.579, 0.872, 8.652], [-13.601, -6.108, 8.652], [-12.09, -3.49, 8.652], [-10.579, -0.872, 8.652], [-10.579, -6.108, 8.652], [-9.068, -3.49, 8.652], [-7.556, -0.872, 8.652], [-7.556, -6.108, 8.652], [-6.045, -3.49, 8.652], [-4.534, -0.872, 8.652], [-15.113, -3.49, 8.652], [-13.601, -0.872, 8.652], [-1.511, -0.872, 8.652], [-9.068, 1.745, 8.652], [-15.113, -5.235, 6.996], [-13.601, -2.618, 6.996], [-12.09, 0.0, 6.996], [-12.09, -5.235, 6.996], [-10.579, -2.618, 6.996], [-9.068, 0.0, 6.996], [-9.068, -5.235, 6.996], [-7.556, -2.618, 6.996], [-6.045, 0.0, 6.996], [-6.045, -5.235, 6.996], [-4.534, -2.618, 6.996], [-3.022, 0.0, 6.996], [0.0, 0.0, 6.996], [-7.556, 0.872, 5.5], [-13.601, -4.363, 5.5], [-12.09, -1.745, 5.5], [-4.534, 0.872, 5.5], [-10.579, -4.363, 5.5], [-9.068, -1.745, 5.5], [-9.068, -6.98, 5.5], [-7.556, -4.363, 5.5], [-6.045, -1.745, 5.5], [-16.624, -4.363, 5.5], [-4.534, -4.363, 5.5], [-3.022, -1.745, 5.5], [-10.579, 0.872, 5.5], [-13.601, -6.108, 5.5], [-12.09, -3.49, 5.5], [-10.579, -0.873, 5.5], [-10.579, -6.108, 5.5], [-9.068, -3.49, 5.5], [-7.556, -0.873, 5.5], [-7.556, -6.108, 5.5], [-6.045, -3.49, 5.5], [-4.534, -0.873, 5.5], [-15.113, -3.49, 5.5], [-13.601, -0.873, 5.5], [-1.511, -0.873, 5.5], [-9.068, 1.745, 5.5], [-22.475, -4.984, 15.56], [-25.324, -9.218, 15.644], [-27.174, -3.426, 15.562], [-30.943, -6.89, 15.55], [-21.266, -7.231, 15.594], [-25.218, -11.598, 15.534], [-26.392, -6.163, 15.626], [-30.054, -9.075, 15.669], [-19.499, -5.546, 15.629], [-22.887, -9.386, 15.542], [-24.806, -4.069, 15.625], [-27.624, -8.506, 15.535], [-23.986, -6.979, 15.569], [-28.312, -11.02, 15.611], [-28.869, -5.421, 15.591], [-32.767, -9.246, 15.599], [-24.918, -5.664, 17.705], [-28.689, -9.599, 17.752], [-19.639, -7.084, 17.705], [-23.553, -10.913, 17.63], [-24.185, -8.338, 17.744], [-20.459, -4.431, 17.774], [-29.447, -7.04, 17.632], [-25.732, -2.968, 17.734], [-22.4, -6.337, 17.715], [-26.23, -10.355, 17.666], [-27.556, -5.037, 17.746], [-31.436, -8.907, 17.773], [-26.777, -7.655, 17.735], [-23.101, -3.634, 17.658], [-21.571, -8.927, 17.727], [-17.825, -5.089, 17.708], [-22.702, -7.877, 19.778], [-26.48, -11.803, 19.778], [-27.992, -6.568, 19.778], [-31.77, -10.494, 19.778], [-23.458, -5.259, 19.778], [-27.236, -9.186, 19.778], [-28.747, -3.95, 19.778], [-32.525, -7.877, 19.778], [-25.347, -7.222, 19.778], [-29.125, -11.149, 19.778], [-30.636, -5.914, 19.778], [-34.414, -9.84, 19.778], [-20.813, -5.914, 19.778], [-24.591, -9.84, 19.778], [-26.102, -4.605, 19.778], [-29.881, -8.531, 19.778], [-21.946, -4.823, 21.923], [-25.725, -8.749, 21.923], [-27.236, -3.514, 21.923], [-31.014, -7.44, 21.923], [-21.191, -7.44, 21.923], [-24.969, -11.367, 21.923], [-26.48, -6.132, 21.923], [-30.258, -10.058, 21.923], [-19.302, -5.477, 21.923], [-23.08, -9.404, 21.923], [-24.591, -4.168, 21.923], [-28.369, -8.095, 21.923], [-23.836, -6.786, 21.923], [-27.614, -10.712, 21.923], [-29.125, -5.477, 21.923], [-32.903, -9.404, 21.923]]}, "work_of_adhesion_is_capped": "The calculated work to part is larger than the metal's own work of cohesion, so the work of adhesion is the latter. The work to part is the interface's, and a margin of under about 0.1 J/m² doesn't settle which would break first.", "notes_on_the_results": {"known_limit": "The work to part is the strained film's, while the metal's surface energy is the unstrained one. The contact angle, the cap on the work of adhesion and any interface energy therefore mix the two, and may be biased where the strain changes the film's area by over 5%, as it does in this cell. The size of that bias wasn't calculated. "}, "run_times": ["search of a film's placings with PET-MAD (181 atoms): 123 s on 16 vCPUs (AMD EPYC).", "r²SCAN+rVV10 relaxation of a slab, 5 runs (64 to 181 atoms): 54 to 959 s each on 16 vCPUs (AMD EPYC, Intel Xeon)."]}